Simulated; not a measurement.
{"material": "amorphous Si₈₂Al₁₈ oxynitride with 74% N", "family": "silicate glasses and oxynitrides", "design": {"base": "Si", "second": "Al", "second_percent": 18, "third": null, "third_percent": 0, "fourth": null, "fourth_percent": 0, "nitrogen": 74}, "nominal_atomic_percent": {"Al": 7.52, "N": 43.09, "O": 15.14, "Si": 34.25}, "method": "One cell of this glass, which learned potentials quenched from the melt and DFT then relaxed. One cell's values scatter about the glass's. Springs kept the hot anions from pairing. So fast a quench leaves more disorder than a real glass has, and the composition may really crystallise or unmix. VASP then calculated the cells in r²SCAN+rVV10 at one k-point, without spin. A cell counts as relaxed if no force is over 0.15 eV/Å. A learned potential proposes how the ions follow a strain or a field, and directions in which it slides are pinned. That can leave one cell's modulus a fifth too high. The moduli are Voigt's averages, an upper bound. Neighbours are counted within 1.32 times the cation's usual distance to its three nearest anions, and their means are over the cations. The mean bond length averages each kind of bond's median. The formation energy is from the elements' crystals and molecules, whose runs had their own cutoff and k-meshes, with no correction. The electrons' responses are plain r²SCAN's. The spectrum is of independent electrons on a finer mesh, with the empty bands raised by HSE06's shift. Tauc's line is fitted where α is 30,000 to 200,000 per cm, and no gap is given where it ends well below the cells' lowest transitions. The index is at 633 nm, from ε∞ in a finite field, with that spectrum's dispersion.", "check_against_measurements": {"summary": "Against measurements on dense films and bulk glasses of oxides and oxynitrides, this method's mean error, and its root-mean-square error in a change, were: density 1% low and 5% (45 cases); Young's modulus 18% low and 21% (29 cases); index 1% high and 3% (34 cases); dielectric constant κ 3% low and 37% (76 cases); Tauc gap 13% low and 23% (31 cases, and 1 with no value). Over amorphous materials of all sorts, they were 1% high and 2% for 50 bond lengths, and 1% high and 13% for 53 coordination numbers. No formation energy or thermal conductivity was compared.", "properties": {"density": {"bar": "met", "least_change_taken_as_resolved": "12%"}, "Young's modulus": {"bar": "missed, with an error in a change of 21% (23% among films), against a bar of 11% and 64% for predicting no change", "least_change_taken_as_resolved": "26%"}, "refractive index": {"bar": "missed, with an error in a change of 4.1% among films, against a bar of 3.5% and 19% for predicting no change", "least_change_taken_as_resolved": "7%"}, "dielectric constant κ": {"bar": "missed, with an error in a change of 37% (45% among films), against a bar of 15% and 90% for predicting no change", "least_change_taken_as_resolved": "45%"}, "Tauc gap": {"bar": "missed, with an error in a change of 23%, against a bar of 9% and 39% for predicting no change", "least_change_taken_as_resolved": "26%"}, "mean bond length": {"bar": "missed, with an error in a change of 2.7% among films, against a bar of 2% and 22% for predicting no change", "least_change_taken_as_resolved": "4%"}, "mean coordination number": {"bar": "missed, with an error in a change of 13% (15% among films), against a bar of 10% and 69% for predicting no change", "least_change_taken_as_resolved": "17%"}}}, "atoms_in_the_cell": {"Al": 7, "N": 43, "O": 14, "Si": 34}, "density_g_per_cm3": 3.008, "youngs_modulus_gpa": 222.283, "mean_coordination": 4.049, "mean_bond_length_angstrom": 1.74, "formation_energy_ev_per_atom": -1.552, "bulk_modulus_gpa": 155.257, "shear_modulus_gpa": 88.111, "failures": [], "structure_from_the_learned_potential": {"cubic_cell_side_angstrom": 10.291, "positions_angstrom": {"Al": [[8.808, 7.881, 6.901], [5.607, 4.552, 6.65], [6.575, 6.889, 2.172], [3.697, 5.924, 8.704], [7.544, 3.656, 2.229], [8.143, 4.879, 8.415], [4.294, 1.277, 9.076]], "N": [[0.064, 6.843, 0.642], [5.057, 7.001, 3.16], [3.065, 0.15, 4.926], [3.912, 4.139, 2.277], [3.165, 5.425, 4.573], [7.592, 5.874, 9.955], [2.117, 2.846, 5.781], [7.241, 3.642, 7.045], [3.683, 9.291, 2.226], [4.856, 5.266, 9.993], [4.436, 7.947, 5.745], [0.372, 6.506, 3.243], [9.73, 9.07, 7.984], [7.135, 8.498, 6.31], [8.033, 2.554, 0.737], [8.5, 0.725, 2.544], [1.264, 4.018, 2.912], [2.738, 6.506, 1.785], [8.904, 10.277, 5.246], [1.284, 2.686, 8.722], [10.262, 8.906, 3.198], [9.628, 4.483, 9.487], [2.431, 8.932, 7.324], [2.801, 7.464, 9.565], [4.855, 3.362, 5.432], [0.9, 0.804, 6.663], [10.227, 7.368, 5.804], [2.908, 1.702, 2.758], [9.374, 4.796, 4.869], [7.182, 8.965, 9.16], [8.542, 6.095, 7.205], [0.583, 1.333, 3.858], [5.313, 1.337, 3.322], [7.281, 3.127, 4.074], [5.45, 6.739, 8.098], [6.435, 1.112, 5.952], [5.542, 2.841, 1.13], [6.014, 1.838, 8.909], [1.684, 10.225, 9.316], [6.272, 0.276, 0.975], [5.545, 7.714, 0.706], [8.398, 1.024, 7.855], [0.589, 1.812, 1.109]], "O": [[8.208, 7.412, 2.144], [6.715, 9.561, 3.829], [1.959, 5.18, 9.606], [4.447, 9.721, 9.359], [3.759, 4.772, 7.178], [0.759, 4.953, 7.197], [6.459, 5.087, 1.948], [5.824, 6.012, 5.606], [3.217, 1.824, 0.073], [9.22, 0.164, 10.262], [3.446, 1.468, 7.607], [9.363, 2.546, 5.974], [2.189, 8.064, 4.633], [9.043, 4.746, 2.03]], "Si": [[2.944, 9.024, 9.001], [9.134, 5.602, 0.348], [2.01, 2.106, 7.33], [10.14, 4.933, 3.34], [3.66, 0.219, 3.288], [9.192, 1.353, 1.049], [1.792, 6.583, 0.327], [9.818, 7.571, 2.182], [4.489, 6.588, 4.665], [3.331, 4.055, 5.653], [6.042, 6.506, 9.694], [9.625, 0.125, 3.688], [6.773, 0.36, 2.615], [0.639, 7.748, 4.364], [6.577, 1.861, 0.227], [1.307, 2.284, 2.599], [6.954, 1.875, 7.477], [9.427, 1.034, 6.494], [4.319, 2.489, 2.275], [5.107, 4.495, 1.124], [5.895, 2.25, 4.737], [8.277, 3.587, 5.39], [0.972, 9.703, 7.801], [3.046, 8.888, 5.744], [0.793, 4.332, 8.734], [9.891, 5.766, 6.261], [5.834, 7.493, 6.631], [1.766, 1.271, 5.087], [4.063, 7.712, 1.956], [7.208, 9.899, 5.389], [8.529, 9.884, 8.896], [5.968, 9.237, 10.21], [1.643, 1.522, 10.034], [2.669, 5.111, 2.898]]}}, "structure_relaxed_by_dft": {"cubic_cell_side_angstrom": 10.284, "positions_angstrom": {"Al": [[8.813, 7.873, 6.885], [5.601, 4.584, 6.686], [6.569, 6.897, 2.179], [3.68, 5.892, 8.709], [7.511, 3.653, 2.228], [8.143, 4.878, 8.404], [4.29, 1.273, 9.067]], "N": [[0.064, 6.84, 0.638], [5.045, 7.004, 3.154], [3.06, 0.137, 4.919], [3.899, 4.136, 2.292], [3.157, 5.425, 4.576], [7.587, 5.856, 9.943], [2.116, 2.846, 5.775], [7.238, 3.646, 7.047], [3.684, 9.292, 2.198], [4.841, 5.263, 10.004], [4.449, 7.948, 5.746], [0.378, 6.495, 3.236], [9.718, 9.052, 7.982], [7.144, 8.485, 6.304], [8.031, 2.558, 0.745], [8.494, 0.714, 2.537], [1.256, 4.009, 2.909], [2.733, 6.496, 1.778], [8.903, 10.269, 5.239], [1.286, 2.68, 8.716], [10.269, 8.899, 3.189], [9.623, 4.476, 9.479], [2.422, 8.917, 7.317], [2.813, 7.454, 9.557], [4.858, 3.373, 5.452], [0.898, 0.801, 6.658], [10.232, 7.368, 5.795], [2.904, 1.699, 2.759], [9.364, 4.804, 4.862], [7.157, 8.976, 9.142], [8.544, 6.092, 7.192], [0.583, 1.331, 3.854], [5.296, 1.335, 3.328], [7.269, 3.13, 4.072], [5.47, 6.665, 8.072], [6.431, 1.109, 5.954], [5.547, 2.85, 1.156], [6.011, 1.838, 8.907], [1.684, 10.216, 9.306], [6.261, 0.283, 0.979], [5.544, 7.71, 0.7], [8.399, 1.029, 7.844], [0.588, 1.803, 1.106]], "O": [[8.204, 7.413, 2.141], [6.706, 9.563, 3.831], [1.961, 5.181, 9.591], [4.443, 9.715, 9.347], [3.743, 4.776, 7.186], [0.763, 4.942, 7.188], [6.452, 5.102, 1.95], [5.825, 6.011, 5.589], [3.224, 1.818, 0.078], [9.203, 0.16, 10.249], [3.454, 1.472, 7.595], [9.347, 2.553, 5.96], [2.207, 8.038, 4.626], [9.033, 4.742, 2.026]], "Si": [[2.937, 9.012, 8.994], [9.126, 5.589, 0.35], [2.014, 2.102, 7.322], [10.13, 4.926, 3.333], [3.656, 0.215, 3.283], [9.182, 1.35, 1.043], [1.791, 6.583, 0.321], [9.816, 7.565, 2.175], [4.482, 6.59, 4.658], [3.331, 4.057, 5.656], [6.039, 6.485, 9.69], [9.622, 0.122, 3.679], [6.765, 0.372, 2.617], [0.652, 7.74, 4.352], [6.572, 1.872, 0.234], [1.306, 2.28, 2.594], [6.95, 1.877, 7.477], [9.422, 1.041, 6.48], [4.311, 2.49, 2.279], [5.091, 4.502, 1.145], [5.883, 2.257, 4.746], [8.261, 3.603, 5.388], [0.962, 9.686, 7.795], [3.051, 8.877, 5.742], [0.794, 4.323, 8.726], [9.898, 5.765, 6.255], [5.848, 7.473, 6.621], [1.773, 1.272, 5.076], [4.052, 7.705, 1.945], [7.205, 9.891, 5.39], [8.516, 9.878, 8.88], [5.958, 9.236, 10.21], [1.644, 1.52, 10.029], [2.655, 5.113, 2.902]]}}, "run_times": ["melt and quench on the learned potential PET-MAD-S 1.6 (with VASP's single points, to correct its pressure), 6 runs (98 to 103 atoms): 6,496 to 8,122 s each on 4 vCPUs (AMD EPYC).", "r²SCAN+rVV10 relaxation in VASP, 6 runs (98 to 103 atoms): 198 to 329 s each on 16 vCPUs (AMD EPYC, Intel Xeon).", "r²SCAN response to a field in VASP, 4 runs (98 to 103 atoms): 433 to 1,147 s each on 16 vCPUs (AMD EPYC, Intel Xeon).", "r²SCAN+rVV10 force constants in VASP, 4 runs (98 to 103 atoms): 408 to 1,226 s each on 16 vCPUs (AMD EPYC).", "r²SCAN+rVV10 elastic constants in VASP, 6 runs (98 to 103 atoms): 571 to 1,103 s each on 16 vCPUs (AMD EPYC, Intel Xeon).", "HSE06 levels in VASP, 4 runs (98 to 103 atoms): 82 to 128 s each on 16 vCPUs (AMD EPYC, Intel Xeon).", "r²SCAN optical spectrum in VASP, 4 runs (98 to 103 atoms): 306 to 576 s each on 16 vCPUs (AMD EPYC, Intel Xeon)."]}